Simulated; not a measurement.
{"material": "amorphous SiO₂/largely crystalline HfO₂ with an oxide layer of 50% Pb and 50% Sr", "family": "dipole layers between amorphous silica and largely crystalline hafnia", "design": {"dopant": "Sr", "codopant": "Pb", "share": 50}, "added_cations_1e14_per_cm2": {"Pb": 3.63, "Sr": 3.63}, "method": "Learned potentials made this structure. NEP89 quenched the two films, and PET-MAD relaxed them, and then, with every mass set to 25 u, melted the middle of the stack at 5000 K, held it at 3200 K for 4.5 ps, cooled it to 1400 K in 9 ps and then to 100 K, and relaxed it. r²SCAN at 500 eV (PAW, Γ point, dipole correction) then relaxed it for up to 12 steps, towards 0.12 eV/Å. Atoms tagged 0 stayed where the potentials put them, and those tagged 2 moved as one body. The undoped stacks' and crystalline oxides' values were calculated beforehand in the DFT code, with the same PAW files. A threshold shift is the vacuum step of a blank, which is the same stack with a layer of HfO₂, less this stack's.", "check_against_measurements": "This method missed its check: for six elements, differences between mean shifts were 0.32 V off, where 0.25 was allowed and predicting no change gives 0.44. That supports a large change's direction, and not its size. The other quantities are unchecked. No measured shift was compared for Pb. Measured with Sr alone, in other stacks: the most negative of five caps of unknown dose (Kirsch et al., Applied Physics Letters, 2008), whose shifts were 0.25 to 0.6 V in size (Sivasubramani et al., VLSI Symposium 2007).", "limits": "There is no silicon channel, gate metal or fixed charge, and the layer was put at the interface by hand. The potentials have no explicit long-range electrostatics. PET-MAD's energies favour large dipoles more than r²SCAN's do, so it probably exaggerates differences between layers. The slab's free faces can set its gap. The melt's height is fixed by an assumed volume for each oxide, which the added thickness mostly repeats.", "note": "This is one small glass. Its step scatters from glass to glass by 0.6 to 1.2 V, depending on the layer, so only the mean of many is a prediction. A state's shares are as the DFT code divides it among the atoms, and another division would give other shares.", "zero_of_the_shifts": "The blank only adds HfO₂ to HfO₂, which should shift nothing, yet its vacuum step lies 0.26 ± 0.05 V from that of the stack with no layer, for an unknown cause. So the zero of these shifts is unsure by about that much, and those from the blank were mostly more negative than the measured ones.", "threshold_shift_of_all_cells_V": {"mean": -1.064, "standard_error": 0.081, "cells": 126, "mean_from_the_stack_with_no_layer": -0.791}, "r2SCAN": {"vacuum_step_hafnia_less_silica_eV": 1.294, "slab_gap_eV": 2.454, "highest_filled_state_shares": {"O": 0.81, "Si": 0.01, "Hf": 0.02, "Sr": 0.0, "Pb": 0.16}, "lowest_empty_state_shares": {"O": 0.66, "Si": 0.32, "Hf": 0.0, "Sr": 0.02, "Pb": 0.0}, "threshold_shift_V": -2.27, "largest_force_left_eV_per_angstrom": 0.087, "dopants": {"Pb": {"effective_coordination_number": 2.96, "oxygen_bond_angstrom": 2.271, "share_of_its_oxygens_on_Si": 0.67, "share_of_its_oxygens_on_Hf": 0.5}, "Sr": {"effective_coordination_number": 4.98, "oxygen_bond_angstrom": 2.512, "share_of_its_oxygens_on_Si": 0.85, "share_of_its_oxygens_on_Hf": 0.2}}, "Si_O_Si_bridges": 41, "oxygens_on_one_Si": 14, "O_O_bonds": 0}, "structure_from_the_learned_potentials": {"cell_angstrom": [10.5, 10.5, 30.0], "elements": "O O O O O O Si O Si Si Si O O O O O Si Si Si O O O O O O Si Si Si O O O Si O O O O Si O O O O Si O O O O Si Si O O Si Si O O Si O O O O O Si Si Si Si O O O Si O O O Si O O Hf O O Hf O Hf O O O Hf O Hf O O O O Hf O Hf Hf Hf Hf O O O O O O Hf O O O Hf O Hf O O O O Hf O O Hf Hf O O O Hf O O Hf O Hf O O O Hf Hf O O O Hf Hf O O O O Hf O O Sr Pb Sr Pb O Pb O Pb Sr O O O O O Sr O", "tags": "1011100110110100010100100110001000010111100100001000111100111110010101012111221222212211122121112112112221111211222212122112211221112212211122211111111111111111", "positions_angstrom": [[8.015, 2.724, 10.029], [5.072, 6.774, 6.761], [5.083, 6.715, 10.264], [7.987, 4.239, 15.985], [2.554, 7.235, 12.258], [7.881, 7.636, 6.424], [1.552, 8.604, 6.766], [3.682, 8.354, 20.878], [4.289, 5.249, 10.026], [4.148, 9.952, 6.599], [7.689, 9.614, 11.405], [2.983, 4.965, 10.985], [2.979, 3.093, 6.668], [3.549, 2.894, 12.822], [3.766, 5.393, 8.491], [9.77, 1.144, 8.856], [4.413, 2.364, 6.9], [5.904, 10.15, 16.382], [8.202, 1.289, 9.26], [5.16, 4.139, 10.868], [1.189, 4.68, 8.25], [5.832, 3.13, 6.592], [1.286, 10.386, 12.682], [2.469, 7.542, 7.631], [9.342, 5.638, 5.703], [1.045, 6.702, 11.861], [6.051, 8.813, 13.784], [9.357, 4.074, 6.15], [6.7, 7.83, 8.616], [0.802, 9.751, 7.63], [1.077, 6.618, 10.184], [0.252, 5.694, 9.111], [4.373, 0.968, 6.052], [9.897, 6.681, 8.111], [2.63, 5.498, 6.168], [7.386, 5.52, 9.992], [3.447, 0.871, 9.053], [6.624, 9.857, 12.601], [0.67, 9.772, 10.185], [10.104, 3.61, 14.705], [0.499, 5.495, 12.717], [7.42, 2.819, 6.872], [1.883, 1.278, 8.87], [3.181, 7.099, 14.906], [0.444, 3.66, 6.062], [4.423, 2.023, 8.488], [1.805, 4.212, 6.793], [0.62, 0.262, 8.869], [7.455, 8.022, 11.015], [3.784, 10.035, 8.192], [9.432, 7.019, 6.571], [6.34, 7.835, 7.038], [5.299, 9.879, 14.824], [9.814, 4.705, 9.961], [6.72, 6.985, 10.003], [4.749, 8.146, 12.985], [8.34, 2.939, 5.464], [7.462, 1.465, 7.805], [4.729, 5.024, 17.023], [3.703, 0.332, 10.537], [3.996, 4.215, 12.128], [8.344, 4.261, 10.529], [3.708, 6.94, 13.441], [3.541, 6.37, 7.216], [8.438, 3.956, 7.548], [7.517, 0.062, 10.072], [2.795, 9.296, 5.894], [9.514, 3.573, 16.246], [5.598, 9.187, 6.474], [9.158, 10.038, 11.943], [0.24, 7.899, 6.027], [0.234, 9.614, 11.81], [7.774, 3.195, 22.518], [3.568, 3.175, 18.88], [2.197, 6.72, 20.414], [8.894, 5.01, 20.871], [7.773, 10.196, 22.519], [3.935, 1.441, 23.015], [9.699, 2.054, 16.912], [1.27, 6.69, 24.111], [7.818, 1.443, 24.476], [10.302, 6.692, 22.717], [10.301, 3.192, 22.719], [7.473, 3.177, 20.357], [2.565, 4.941, 24.487], [1.27, 3.19, 24.111], [0.842, 6.719, 18.826], [0.87, 10.289, 18.736], [6.394, 1.266, 20.23], [7.817, 4.942, 24.474], [6.525, 3.19, 24.105], [1.168, 8.509, 20.556], [9.187, 4.941, 23.003], [2.222, 3.211, 20.42], [4.908, 4.928, 19.104], [7.713, 10.198, 20.453], [0.124, 1.44, 24.531], [1.12, 1.438, 20.631], [0.858, 3.214, 18.91], [5.378, 1.44, 24.536], [6.089, 6.646, 18.868], [5.278, 0.976, 17.08], [1.271, 10.19, 24.111], [0.123, 4.942, 24.533], [2.524, 6.694, 22.529], [6.405, 8.661, 20.283], [10.18, 4.973, 19.125], [6.386, 4.894, 20.601], [4.77, 1.549, 19.047], [10.3, 10.19, 22.72], [8.922, 1.472, 20.863], [3.805, 10.179, 18.999], [5.048, 10.19, 22.724], [6.524, 6.689, 24.104], [2.565, 1.444, 24.488], [5.377, 8.439, 24.536], [4.793, 8.313, 19.116], [9.188, 1.441, 23.003], [3.669, 1.487, 20.858], [2.522, 3.195, 22.528], [7.775, 6.694, 22.518], [7.523, 6.668, 20.4], [3.511, 6.708, 18.801], [2.565, 8.443, 24.485], [3.937, 8.44, 23.014], [8.932, 8.442, 20.827], [10.195, 8.493, 18.959], [5.377, 4.94, 24.536], [7.817, 8.442, 24.473], [9.773, 8.454, 17.006], [2.238, 10.235, 20.365], [10.161, 1.546, 19.076], [0.123, 8.439, 24.533], [5.048, 3.19, 22.724], [8.79, 6.69, 18.876], [6.524, 10.189, 24.105], [9.188, 8.44, 23.003], [1.126, 4.977, 20.662], [6.09, 3.235, 18.672], [7.482, 10.131, 16.165], [5.049, 6.69, 22.722], [3.935, 4.94, 23.015], [2.522, 10.196, 22.529], [3.665, 4.967, 20.817], [3.576, 0.552, 12.952], [0.167, 3.238, 12.67], [8.725, 5.7, 13.957], [2.596, 5.798, 16.648], [0.109, 8.007, 12.118], [5.924, 3.35, 16.162], [8.84, 3.27, 18.999], [9.633, 10.345, 15.837], [3.187, 8.486, 10.203], [4.363, 5.454, 13.142], [5.523, 8.84, 17.277], [8.462, 4.218, 12.121], [10.235, 4.768, 17.078], [8.834, 10.288, 18.851], [7.52, 7.367, 16.871], [7.065, 7.721, 14.343]]}, "structure_after_r2SCAN": {"cell_angstrom": [10.5, 10.5, 30.0], "elements": "O O O O O O Si O Si Si Si O O O O O Si Si Si O O O O O O Si Si Si O O O Si O O O O Si O O O O Si O O O O Si Si O O Si Si O O Si O O O O O Si Si Si Si O O O Si O O O Si O O Hf O O Hf O Hf O O O Hf O Hf O O O O Hf O Hf Hf Hf Hf O O O O O O Hf O O O Hf O Hf O O O O Hf O O Hf Hf O O O Hf O O Hf O Hf O O O Hf Hf O O O Hf Hf O O O O Hf O O Sr Pb Sr Pb O Pb O Pb Sr O O O O O Sr O", "tags": "1011100110110100010100100110001000010111100100001000111100111110010101012111221222212211122121112112112221111211222212122112211221112212211122211111111111111111", "positions_angstrom": [[8.007, 2.725, 10.021], [5.072, 6.774, 6.761], [5.086, 6.745, 10.247], [7.729, 4.463, 15.702], [2.412, 7.33, 12.252], [7.881, 7.636, 6.424], [1.552, 8.604, 6.766], [3.391, 8.799, 20.604], [4.262, 5.303, 10.041], [4.148, 9.952, 6.599], [7.648, 9.644, 11.35], [2.929, 5.118, 10.965], [2.979, 3.093, 6.668], [3.305, 3.106, 12.868], [3.766, 5.393, 8.491], [9.77, 1.144, 8.856], [4.413, 2.364, 6.9], [5.704, 10.558, 16.135], [8.202, 1.289, 9.26], [5.07, 4.2, 10.947], [1.189, 4.68, 8.25], [5.832, 3.13, 6.592], [1.219, 10.387, 12.656], [2.469, 7.542, 7.631], [9.342, 5.638, 5.703], [0.946, 6.755, 11.815], [5.87, 9.029, 13.636], [9.357, 4.074, 6.15], [6.7, 7.83, 8.616], [0.802, 9.751, 7.63], [1.028, 6.67, 10.147], [0.252, 5.694, 9.111], [4.373, 0.968, 6.052], [9.897, 6.681, 8.111], [2.63, 5.498, 6.168], [7.357, 5.514, 9.93], [3.447, 0.871, 9.053], [6.513, 9.983, 12.432], [0.645, 9.776, 10.174], [9.961, 3.878, 14.616], [0.414, 5.529, 12.632], [7.42, 2.819, 6.872], [1.883, 1.278, 8.87], [3.114, 7.431, 14.862], [0.444, 3.66, 6.062], [4.423, 2.023, 8.488], [1.805, 4.212, 6.793], [0.62, 0.262, 8.869], [7.453, 8.029, 11.009], [3.784, 10.035, 8.192], [9.432, 7.019, 6.571], [6.34, 7.835, 7.038], [5.072, 10.129, 14.594], [9.796, 4.699, 9.929], [6.72, 6.988, 10.0], [4.594, 8.323, 12.802], [8.34, 2.939, 5.464], [7.462, 1.465, 7.805], [4.517, 5.456, 16.783], [3.698, 0.405, 10.554], [3.868, 4.38, 12.172], [8.325, 4.275, 10.508], [3.593, 7.136, 13.412], [3.541, 6.37, 7.216], [8.438, 3.956, 7.548], [7.5, 0.032, 9.982], [2.795, 9.296, 5.894], [9.246, 3.887, 16.108], [5.598, 9.187, 6.474], [9.098, 10.103, 11.896], [0.24, 7.899, 6.027], [0.162, 9.633, 11.785], [7.478, 3.647, 22.264], [3.282, 3.61, 18.602], [1.913, 7.152, 20.164], [8.598, 5.447, 20.616], [7.478, 10.648, 22.265], [3.639, 1.893, 22.761], [9.467, 2.388, 16.76], [0.974, 7.142, 23.856], [7.522, 1.895, 24.222], [10.006, 7.144, 22.463], [10.005, 3.644, 22.465], [7.188, 3.591, 20.106], [2.269, 5.393, 24.233], [0.974, 3.642, 23.857], [0.56, 7.142, 18.574], [0.595, 10.717, 18.49], [6.104, 1.681, 19.95], [7.521, 5.395, 24.22], [6.229, 3.642, 23.851], [0.876, 8.943, 20.306], [8.892, 5.393, 22.749], [1.944, 3.65, 20.168], [4.645, 5.347, 18.871], [7.42, 10.628, 20.21], [-0.172, 1.893, 24.277], [0.848, 1.868, 20.392], [0.568, 3.654, 18.677], [5.082, 1.892, 24.282], [5.8, 7.075, 18.644], [5.017, 1.378, 16.783], [0.975, 10.642, 23.857], [-0.173, 5.394, 24.279], [2.228, 7.146, 22.275], [6.115, 9.098, 20.036], [9.886, 5.404, 18.914], [6.101, 5.31, 20.348], [4.482, 1.972, 18.787], [10.004, 10.642, 22.466], [8.624, 1.911, 20.609], [3.524, 10.606, 18.718], [4.752, 10.643, 22.47], [6.228, 7.142, 23.85], [2.269, 1.896, 24.234], [5.081, 8.892, 24.282], [4.515, 8.747, 18.866], [8.892, 1.893, 22.749], [3.392, 1.929, 20.58], [2.227, 3.647, 22.274], [7.479, 7.146, 22.264], [7.231, 7.101, 20.17], [3.226, 7.136, 18.521], [2.269, 8.895, 24.231], [3.641, 8.892, 22.76], [8.643, 8.883, 20.574], [9.908, 8.923, 18.749], [5.081, 5.392, 24.282], [7.521, 8.894, 24.219], [9.476, 8.871, 16.773], [1.966, 10.663, 20.11], [9.888, 1.958, 18.873], [-0.173, 8.891, 24.279], [4.752, 3.642, 22.47], [8.509, 7.129, 18.653], [6.229, 10.641, 23.851], [8.892, 8.892, 22.749], [0.836, 5.417, 20.425], [5.805, 3.646, 18.405], [7.256, 10.62, 15.797], [4.753, 7.142, 22.468], [3.639, 5.392, 22.761], [2.227, 10.649, 22.275], [3.376, 5.416, 20.549], [3.393, 0.769, 13.009], [0.041, 3.288, 12.69], [8.645, 5.932, 13.859], [2.344, 6.097, 16.516], [-0.036, 8.029, 12.066], [5.611, 3.729, 15.91], [8.545, 3.706, 18.741], [9.433, 10.731, 15.637], [3.279, 8.577, 10.379], [4.248, 5.641, 13.152], [5.374, 9.278, 17.072], [8.392, 4.289, 12.091], [9.882, 5.184, 16.848], [8.554, 10.71, 18.608], [7.253, 7.704, 16.678], [6.866, 7.934, 14.203]]}, "run_times": ["melt and quench of 2 cells with the learned potential PET-MAD, 64 runs (160 atoms): 3,573 to 6,079 s each on 4 vCPUs (AMD EPYC, Intel Xeon).", "r²SCAN relaxation, 128 runs (160 atoms): 104 to 586 s each on 16 vCPUs (AMD EPYC, Intel Xeon).", "HSE06 single point, 4 runs (160 atoms): 405 to 635 s each on 16 vCPUs (AMD EPYC)."]}